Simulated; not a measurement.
{"formula": "Ta6VPt", "space_group": "Pm-3", "property": "magnetic ground state among collinear orders", "method": {"name": "r²SCAN", "program": "dft", "known_error": "On metals of V to Ni other than oxides and halides in our tests, it told rightly whether a magnet has a net moment or is an antiferromagnet in 82 of 96, made strong magnets' net moments 14% too large on average, and gave moments to 13 of 22 that have no magnetic order. Its competing phases and elements may have used any of our builds. Put on one zero, their energies agreed within 0.13 meV per atom in nine of ten, but about one magnetic run in fifty ended in another state."}, "notes": ["The moments are spins alone, and a site's is that within a sphere whose radius is about 0.4 of its atom's shortest bond.", "The values with spin–orbit coupling rest on a further run, with no atom moved and the spins started along c. All the others leave it out.", "Plain r²SCAN's moments in the antiferromagnetic metals that we tested were about right where the measured ones are large, but 1 to 2 μB too high where those are about 2 μB or less. Plain r²SCAN also gives moments, small or large, to many metals that have no magnetic order."], "caution": "Some of these results are doubtful; see the notes after them.", "structure": {"cell": {"a": 5.163}, "sites": [["Ta", "6f", 0.2486, 0, 0.5], ["V", "1a", 0, 0, 0], ["Pt", "1b", 0.5, 0.5, 0.5]], "relaxed_in": "r²SCAN", "starting_structure": "a calculated one from the Alexandria database"}, "values": {"magnetic_order": "antiferromagnetic", "kind_of_order_is_decided_in_this_method": false, "net_moment_μB_per_formula_unit": 0.0, "site_moments_μB": {"V": [0.94, -0.94]}, "with_spin_orbit": {"sizes_of_spin_moments_μB": {"V": 0.95}}, "without_it_on_the_same_k_points": {"sizes_of_spin_moments_μB": {"V": 0.96}}, "list_of_orders": [{"order": "the ground state's order (spins opposed in 1/3 of the V–V pairs at 5.16 Å)", "energy_meV_per_magnetic_atom": -3.4}, {"order": "parallel spins", "energy_meV_per_magnetic_atom": 0}, {"order": "no moments", "energy_meV_per_magnetic_atom": 10.7}, {"order": "spins opposed in 2/3 of the V–V pairs at 5.16 Å (0.6 μB on V)", "energy_meV_per_magnetic_atom": 11.2}]}, "ground_state": {"method": "r²SCAN", "program": "dft", "energy_above_hull_meV_per_atom": 16}, "notes_on_the_results": {"notes": ["By their coarse meshes of k-points, the list's energies can be several meV off.", "The magnetic order is undecided, since the lowest states are too close to rank with confidence. One of them has a net moment of 1.2 μB per formula unit, and the values are for another. Spins are opposed in 1/3 of the V–V pairs at 5.16 Å and in 2/3 at 7.30 Å. The spins form alternating (100) layers, 5.2 Å apart.", "This is the lowest state found from six collinear starts. The list's distances and energies, per V, are from rougher runs with fewer k-points, on the structure relaxed from parallel spins. With the full k-points, and relaxed only where that promised a gain, this state lies 2.9 meV per V below parallel spins. Relaxing this order promised next to no gain, so its structure is the one to which the parallel start relaxed."]}}